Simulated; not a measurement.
{"formula": "NaP7", "space_group": "I4_1/acd", "property": "elastic stiffness", "method": {"name": "r²SCAN, from the stresses under strains of about 1% with the atoms relaxed, at 0 K", "program": "dft", "known_error": "In our tests of r²SCAN on semiconductors and insulators without moments, the bulk modulus was typically 6% from the measured one (167 crystals), and the shear modulus 4%, mostly too high (57)."}, "notes": ["The constants are the independent ones, in Voigt's notation, with x along a and y in the plane of a and b.", "The first three moduli are a polycrystal's, as Hill's means of Reuss's and Voigt's bounds, and they give the sound speeds and the Debye temperature. The hydrostatic bulk modulus is a single crystal's, in the limit of zero pressure. The minimum conductivity is Cahill's estimate of what vibrations alone would carry in the same solid fully disordered, at high temperature, and isn't the crystal's.", "An elastically stable crystal can still have unstable vibrations.", "The remaining notes are on the crystal's structure and ground state.", "The gap in r²SCAN is typically 20 to 30% too narrow, by our tests."], "structure": {"origin_choice": 2, "cell": {"a": 14.336, "c": 14.903}, "sites": [["Na", "16f", 0.1154, 0.3654, 0.125], ["P", "16e", 0.4757, 0, 0.25], ["P", "32g", 0.0698, 0.0594, 0.3512], ["P", "32g", 0.0871, 0.0746, 0.0772], ["P", "32g", 0.1823, 0.0428, 0.9647]], "relaxed_in": "r²SCAN", "starting_structure": "a calculated one from the Materials Project"}, "values": {"bulk_modulus_GPa": 18.4, "shear_modulus_GPa": 10.6, "young_modulus_GPa": 26.7, "poisson_ratio": 0.26, "elastically_stable": true, "elastic_constants_GPa": {"C11": 28.6, "C12": 9.8, "C13": 12.9, "C33": 40.4, "C44": 15.1, "C66": 5.7}, "density_g_per_cm3": 2.08, "hydrostatic_bulk_modulus_GPa": 18.1, "bulk_modulus_bounds_GPa": [18.1, 18.8], "shear_modulus_bounds_GPa": [9.9, 11.3], "universal_anisotropy_index": 0.75, "bulk_over_shear_modulus": 1.74, "young_moduli_along_x_y_z_GPa": [23.2, 23.2, 31.7], "linear_compressibilities_along_x_y_z_per_TPa": [22.6, 22.6, 10.3], "longitudinal_sound_speed_km_per_s": 3.96, "transverse_sound_speed_km_per_s": 2.26, "mean_sound_speed_km_per_s": 2.51, "debye_temperature_K": 259, "minimum_lattice_thermal_conductivity_W_per_m_K": 0.57}, "ground_state": {"method": "r²SCAN", "program": "dft", "energy_above_hull_meV_per_atom": 0, "magnetic_order": "none"}, "run_times": {"this_property": ["r²SCAN relaxation in a fixed cell for the elastic constants, 5 runs (64 atoms, 16 k-points): from 23 s (3 steps) to 62 s (7 steps) on 16 vCPUs (AMD EPYC), summing to 4.2 min."]}}